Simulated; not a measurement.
{"formula": "BiSn2S4", "space_group": "R-3m", "property": "one free layer's structure and bands, and the energy to peel it off the crystal", "method": {"name": "r²SCAN+rVV10", "program": "dft", "known_error": "In our tests its exfoliation energies lay within the wide scatter of measurements for three crystals and 35% under the one measurement for a fourth, and of gapless layers only graphene has been compared, whose work function it put 0.3 eV too low."}, "notes": ["The layer's values leave out spin–orbit coupling.", "The shortest contact between the crystal's layers is S–S.", "The layer was relaxed with about 14 Å of vacuum between its images, keeping its symmetry, and wasn't tested for distortions or unstable vibrations. Its cell is converged to about 0.3% by its stress, with any steps made between relaxations in fixed cells.", "The space group and the ground state are the bulk crystal's, as are the sizes of the errors in the later notes, though their warnings about the method hold for the layer too."], "caution": "Some of these results are doubtful; see the notes after them.", "structure": {"free_layer": {"layer_group_in_its_standard_setting": "p-3m1", "cell": {"a": 3.912, "b": 3.912, "gamma": 120.0}, "columns": ["element", "x", "y", "height_Å"], "atoms": [["Bi", 0.0, 0.0, 0.0], ["Sn", 0.3333, 0.6667, -3.734], ["Sn", 0.6667, 0.3333, 3.734], ["S", 0.0, 0.0, -5.077], ["S", 0.6667, 0.3333, -1.694], ["S", 0.3333, 0.6667, 1.694], ["S", 0.0, 0.0, 5.077]], "relaxed_in": "r²SCAN+rVV10"}, "bulk_crystal": {"cell": {"a": 3.945, "c": 38.347}, "sites": [["Bi", "3a", 0, 0, 0], ["Sn", "6c", 0, 0, 0.2368], ["S", "6c", 0, 0, 0.1309], ["S", "6c", 0, 0, 0.3769]], "relaxed_in": "r²SCAN+rVV10", "starting_structure": "a calculated one from the Alexandria database"}}, "values": {"exfoliation_energy_meV_per_Å2": 22.2, "exfoliation_energy_meV_per_atom": 43, "exfoliation_energy_from_a_better_stacking_meV_per_Å2": 23.1, "layer_band_gap_eV": 0.0, "layer_states_at_fermi_level_per_eV_per_atom": 0.77, "layer_work_function_eV": 5.71, "layer_magnetic_order": "none", "layer_thickness_between_outermost_nuclei_Å": 10.15, "layer_strain_when_freed_percent": -0.9, "layer_spacing_in_the_crystal_Å": 12.78, "shortest_contact_between_layers_Å": 3.56}, "ground_state": {"method": "r²SCAN+rVV10", "program": "dft", "energy_above_hull_meV_per_atom": 112, "magnetic_order": "none"}, "notes_on_the_results": {"notes": ["By an estimate from runs of rigid layers, the crystal would gain 0.9 meV/Å² by sliding its layers to another stacking."]}, "run_times": {"this_property": ["r²SCAN+rVV10 single point, 5 runs (7 atoms, 1,176 k-points): 8 to 13 s each on 16 vCPUs (AMD EPYC), summing to 51 s.", "r²SCAN+rVV10 single point, 2 runs (7 atoms, 196 k-points, cell with vacuum): 13 to 15 s each on 4 vCPUs (Intel Xeon).", "r²SCAN+rVV10 relaxation in a fixed cell, 3 runs (7 atoms, 196 k-points, cell with vacuum): from 5 s (4 steps) to 6 s (5 steps) on 16 vCPUs (AMD EPYC), summing to 16 s.", "r²SCAN+rVV10 single point with band energies (7 atoms, 196 k-points, bands at 121 k-points, cell with vacuum): 5 s on 16 vCPUs (AMD EPYC).", "Together these used 21 vCPU-minutes."]}}